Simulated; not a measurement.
{"formula": "BaBiSe3", "space_group": "C2/m", "property": "spin–orbit splittings at the band edges", "method": {"name": "r²SCAN with spin–orbit coupling", "program": "dft", "known_error": "In our tests on 11 semiconductors with no atom heavier than tellurium, r²SCAN's split-off energies were typically 5% under the measured ones (in Carrier and Wei, arXiv:cond-mat/0403409), while its gaps are usually too narrow, and its spin splittings have had only one test against measurement (Sakano et al., arXiv:1205.3005)."}, "notes": ["The bands, and so the gap, were made self-consistent with spin–orbit coupling, with no atom moved.", "The crystal has an inversion, which with time reversal keeps every level twofold, so no band's spins are split.", "Coordinates of k are in the reciprocal axes of the conventional cell.", "The remaining notes are on the crystal's structure and ground state.", "Without spin–orbit coupling, the gap in r²SCAN+rVV10 of a compound of Pb, Bi or Po can be far wider than the real one, as it is in PbTe and Bi₂Te₃.", "With spin–orbit coupling a gap in r²SCAN+rVV10 is usually too narrow, so it needn't be nearer the real one than the gap without."], "values": {"r²SCAN_gap_without_the_coupling_eV": 1.19, "r²SCAN_gap_with_the_coupling_eV": 0.87, "valence_top_at": "near k = (0.21, 0.57, −0.23)", "conduction_bottom_at": "near k = (0.94, 0.46, −0.28)", "valence_spin_splitting_meV": 0, "valence_spin_splitting_coefficient_α_eV_Å": 0, "conduction_spin_splitting_meV": 0, "conduction_spin_splitting_coefficient_α_eV_Å": 0}, "measured": ["Measured on BaBiSe3 (orthorhombic BaBiSe3 type, P212121): band gap 0.9 eV (powder, 300 K, diffuse reflectance)."], "structure": {"cell": {"a": 15.384, "b": 5.85, "c": 8.028, "beta": 111.49}, "sites": [["Ba", "4i", 0.1132, 0, 0.3294], ["Bi", "4i", 0.3412, 0, 0.1103], ["Se", "4i", 0.1382, 0, 0.9246], ["Se", "4i", 0.3378, 0, 0.4386], ["Se", "4i", 0.4592, 0, 0.8389]], "relaxed_in": "r²SCAN+rVV10", "starting_structure": "a calculated one from the Alexandria database"}, "ground_state": {"method": "r²SCAN+rVV10", "program": "dft", "energy_above_hull_meV_per_atom": 112, "magnetic_order": "none"}, "notes_on_the_results": {"notes": ["Without the coupling, neither edge is a threefold level that lies clear of the other bands, so no split-off energy is given.", "The remaining notes are on the crystal's structure and ground state.", "The crystal lies 112 meV per atom above another structure of this formula, one from Alexandria in space group P2_12_12_1."]}, "run_times": {"this_property": ["r²SCAN single point, 2 runs (10 atoms): 14 s (36 k-points) and 28 s (135 k-points) on 4 vCPUs (Intel Xeon).", "r²SCAN single point with band energies, 4 runs (10 atoms, 36 k-points): from 12 s (bands at 65 k-points) to 16 s (bands at 90 k-points) on 16 vCPUs (Intel Xeon), summing to 56 s.", "r²SCAN single point with band energies (10 atoms, 36 k-points, bands at 15 k-points): 15 s on 4 vCPUs (Intel Xeon).", "r²SCAN+SOC single point with band energies (10 atoms, 36 k-points, with a search for the band edges over many further k-points): 42 s on 16 vCPUs (Intel Xeon).", "Together these used 30 vCPU-minutes."]}}